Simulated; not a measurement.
{"formula": "Cd3ZnTe4", "space_group": "P-43m", "property": "point defect", "of": {"defect": "interstitial H"}, "method": {"name": "DD-RSH-CAM supercell at one k-point, with the atoms relaxed from where r²SCAN+rVV10 left them after a search in PBEsol, and corrected for its size, with r²SCAN+rVV10's changes of energy in a larger supercell of 96 atoms", "program": "VASP 6.6.1, with our DFT code for the band gap and the permittivities, and pydefect 0.10.1 for the correction", "known_error": "Hydrogen's levels were 0.13 eV from measured ones on average in eight semiconductors; those tests had no larger supercell and no relaxation in the hybrid."}, "notes": ["Charges from +1 to −1 were calculated, in a supercell of 48 atoms whose images lie 11.1 Å apart. There, at one mean-value k-point, away from Γ, VASP relaxed 13 defect structures with PBEsol, and then, with r²SCAN+rVV10, the best at each charge that the defect held. A relaxation stops, often at its first step in the second functional, once it is predicted to gain under 4 meV more in the first or 8 meV in the second, and that gain is counted. One that runs out of steps may have up to 50 meV left. The size correction (after Kumagai and Oba) uses a static permittivity of 10.5.", "Only its likeliest places were calculated, so a lower one may have been missed. Only the nearest neighbours are listed, so longer bonds may be left out.", "The remaining notes are on the crystal's structure and ground state.", "The gap in r²SCAN+rVV10 is typically 20 to 30% too narrow, by our tests.", "With spin–orbit coupling a gap in r²SCAN+rVV10 is usually too narrow, so it needn't be nearer the real one than the gap without."], "values": {"host_band_gap_eV": 2.12, "stable_charges": [1, -1], "transition_levels": [{"charges": "+1/-1", "above_valence_band_eV": 1.35, "below_conduction_band_eV": 0.77}]}, "structure": {"cell": {"a": 6.406}, "sites": [["Cd", "3c", 0, 0.5, 0.5], ["Zn", "1a", 0, 0, 0], ["Te", "4e", 0.2393, 0.2393, 0.2393]], "relaxed_in": "r²SCAN+rVV10", "starting_structure": "an ordered model of a disordered alloy, made by putting other elements into a structure from the Materials Project or the Crystallography Open Database and relaxing it with the learned potential PET-OMat"}, "ground_state": {"method": "r²SCAN+rVV10", "program": "our DFT code", "energy_above_hull_meV_per_atom": 8, "magnetic_order": "none"}, "notes_on_the_results": {"notes": ["VASP then relaxed the perfect cell and four of the defect's structures in DD-RSH-CAM, on the same lattice but without dispersion forces. The perfect cell's atoms moved by up to 0.02 Å, which gained 0.02 eV, and the defect's structures were given the same moves beforehand. The valence-band top is the perfect cell's highest level, moved by r²SCAN's step from its k-point to the true top, and the gap of 2.1 eV is DD-RSH-CAM's by our DFT code. These values leave out spin–orbit coupling, which narrows the ground state's gap by 0.26 eV. DD-RSH-CAM's share of exact exchange falls from 100% at short range to 13% at long range, which is the inverse of the crystal's electronic permittivity, and is half way between at 0.4 Å.", "With r²SCAN+rVV10, VASP also relaxed the states that are stable or nearly so in a larger supercell, of 96 atoms whose images lie 15.7 Å apart, and corrected them likewise. That changed their energies by 0.00 eV at +1, +0.01 eV at 0 and −0.01 eV at −1. DD-RSH-CAM wasn't run in that cell, and its energies at those charges are given the same changes.", "As the Fermi level rises through the gap, the defect's charge goes from +1 to −1. (+1/−1) lies 1.35 eV above the valence-band top and 0.77 eV below the conduction-band bottom. It takes more than one electron at once (negative U), and there the charge 0 lies 0.48 eV higher.", "Counting from the valence-band top, the study from r²SCAN+rVV10's energies, in HSE06's gap of 1.7 eV, has (+1/−1) at 1.02 eV. That puts (+1/−1) 0.69 eV below HSE06's conduction-band bottom.", "At a charge of +1, it has 1 Te at 1.66 Å, and one Zn atom has moved 0.7 Å away from it. At a charge of −1, it has 1 Zn at 1.66 Å, and one Zn atom has moved 1.3 Å towards it.", "The defect's own relaxation in DD-RSH-CAM gained 0.03 eV at +1, 0.03 eV at 0 and 0.01 eV at −1.", "From H₂ gas at 1000 K and 1 bar, whatever else that would form, H⁺ costs 0.98 eV with the Fermi level at the valence-band top.", "The following capture's numbers are only for information, and aren't settled, since one of its two states isn't counted as stable. At a charge of 0 the defect can capture an electron from the conduction-band bottom, which frees 1.25 eV. The atoms then rearrange, by 16.9 amu^½ Å in mass-weighted distance, and give 1.73 eV to phonons, which is more than that, so it gives off no light. Of that relaxation, 0.08 eV is the correction for the cell's size, mostly for the ions' polarisation beyond it. The motion and its forces are only those within the cell. An atom moves by 1.5 Å or more, so that distance is too long if a like site lies nearer. By the forces that set off that motion, the phonons' mean energy is 74 meV, and so the Huang–Rhys factor is 23. The two states' parabolas cross 0.03 eV up, which is the classical barrier to capture without light. Any error in DD-RSH-CAM's gap passes into these energies. This capture is at the level (0/−1), 0.87 eV above the valence-band top and 1.25 eV below the conduction-band bottom. That isn't among the levels above, since the state at a charge of 0 misses being stable by 0.48 eV where it comes nearest. In that state, with one unpaired electron and 52% of the atoms' spin on one Te, it has 1 Zn at 1.68 Å and 1 Te at 1.98 Å, and one Te atom has moved 0.7 Å away from it."]}, "run_times": {"this_property": ["Our DFT code, r²SCAN DFPT permittivity and Born charges with their ground state (8 atoms, 5×5×5 k-mesh, 7×7×7 k-mesh for the density and further k-points of its own for the field's response): 44 s on 16 vCPUs (AMD EPYC).", "Our DFT code, RPA@r²SCAN dielectric matrix at one q-point with its ground state (8 atoms, 4 k-points, 1,097 empty bands, 150 eV screening cutoff): 21 s on 16 vCPUs (AMD EPYC).", "Our DFT code, DD-RSH-CAM single point (8 atoms, 54 k-points): 38 s on 16 vCPUs (AMD EPYC).", "Our DFT code, DD-RSH-CAM's screened stand-in single point with band energies (8 atoms, 54 k-points, bands at 1 k-point): 50 s on 16 vCPUs (AMD EPYC).", "Our DFT code, r²SCAN single point, 2 runs (8 atoms): 6 s (32 k-points) and 8 s (128 k-points) on 4 vCPUs (AMD EPYC).", "Our DFT code, r²SCAN single point with band energies, 3 runs (8 atoms): from 8 s (32 k-points, bands at 19 k-points) to 10 s (5×5×5 k-mesh, bands at 4 k-points) on 4 vCPUs (AMD EPYC), summing to 26 s.", "Our DFT code, HSE06 single point with band energies (8 atoms, 54 k-points, bands at 1 k-point): 37 s on 16 vCPUs (AMD EPYC).", "Our DFT code, r²SCAN DFPT Γ-point phonons, permittivity and Born charges with their ground state (8 atoms, 5×5×5 k-mesh, 7×7×7 k-mesh for the density and further k-points of its own for the field's response): 77 s on 16 vCPUs (AMD EPYC).", "pydefect, finite-size charge corrections, 25 runs: 2 to 3 s each on 4 vCPUs, summing to 53 s.", "Its runs, timed or not, include those on the perfect crystal, and the semilocal search for the defect's structures."]}}